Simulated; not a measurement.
{"film": "amorphous In–Ga–Zn oxide (In:Ga:Zn = 1:1:2)", "defect": "one H in an oxygen vacancy", "method": "Plane-wave PAW DFT in VASP 6.6.1, with the potentials In_d, Ga_d_GW, Zn, O and H, at 450 eV, in a periodic amorphous cell of about 72 metal atoms, made self-consistent at the one k-point (¼, ¼, ¼). Each run begins with a rough one in PBEsol, which in a charged cell gives a BRMIX warning, as it starts from neutral atoms. Every run is a single point at a structure that r²SCAN relaxed in our DFT code, in a cell that a learned potential had quenched. A defect's structure is a minimum from a search about one site. It needn't be the lowest there, nor its charge the stable one. The cell has one defect for about 100 O, and a uniform background cancels any charge. Its O are matched to the perfect film's by the least movement, which also names any vacant site, and a distance from the defect is from the nearest of that site and its H. r²SCAN and LAK are meta-GGAs, and HSE06 is a screened hybrid. A shift is a core electron's binding energy, as XPS sees it, less its element's mean in the perfect cell. An initial-state shift has no hole, and is that of the depth of r²SCAN's 1s level, for the metals too. A shift with the hole comes from the cost in total energy of taking an electron from one atom's O 1s, In 3d, Ga 2p or Zn 2p shell and out of the cell, while the valence electrons relax, without spin, and the atoms and the other core electrons are held. That cost less the 1s level's depth is set against its mean over eight O, or two atoms of that metal, drawn at random from the perfect cell, and the difference is added to the initial-state shift. A defect's cell is aligned with the perfect one on the levels of the half of the atoms that lie furthest from the defect. The atoms described are any hydroxyl's O, the nearest metal to any H on metal and, where electrons are trapped, the nearby metal or pair of metals whose spheres gain most s electrons in r²SCAN. Beside an H, those must also match the metals that hold the electrons in our DFT code. If that leaves no O or no metal, the most changed one is added, which is that within 4 Å whose 1s level the defect moves most, up or down. In, Ga and Zn count as bonded to O within 2.65, 2.35 and 2.5 Å, and to H within 2.45, 2.2 and 2.25, and H to O within 1.3.", "film's_making": "The film is modelled by 8 cubic, periodic and stoichiometric cells of 162 atoms, with no surface and no hydrogen of their own. A learned potential cooled each from a melt, at 30 K/ps from 1,900 to 700 K, at no pressure. Most compositions were cooled more slowly, but those like this one then tend to crystallise. r²SCAN relaxed the cells to zero pressure, though a cube keeps a shear stress of about 1 GPa, and aged them: it put a vacancy (neutral, and +2) or a proton at each O, or a hydride beside each metal atom, relaxed, undid that and relaxed again, and kept any form that was over 0.04 eV lower with no O–O or metal–metal bond. A wider search can still find lower ones. A sputtered or ALD film isn't made so, and its structure may differ.", "known_errors": "An initial-state shift can have the wrong sign beside a defect: in our first 450 or so defects, r²SCAN's hole added 0.4 to 1.0 eV at a hydroxyl, and took 0.3 to 1.0 eV from a metal with trapped electrons, 0.2 ± 0.1 from a hydride's metal and 0.1 ± 0.2 from an O beside a vacancy. Beside a charged defect that was alone, with no free carriers, the shifts would be roughly 0.2 eV higher for each positive charge and lower for each negative one, which can be 100% of them, and that isn't added. The few drawn atoms leave the zero of the shifts with a hole unsure by about 0.04 eV, or 8% of a shift of 0.5 eV. In five defects' cells, a cutoff of 600 eV or four k-points moved r²SCAN's shifts by at most 0.01 eV, or 2% of their mean size. Between gases, such shifts were within about 5% of those of PySCF with all electrons, though each metal had only two or three gases. No larger cell was tried, and no second code has repeated a film.", "lab_check": "Against hydroxyls' measured O 1s shifts in eight crystalline hydroxides and oxyhydroxides, r²SCAN's were 14% (0.16 eV) off on average, mostly too small, which passes our bar of 25%. LAK's and HSE06's were 12% off. In amorphous InGaZnO₄, ZnGa₂O₄ and ZnAl₂O₄, seven separations of O 1s from a metal's line, less the same in that metal's own oxide, were 92% (0.23 eV) off in r²SCAN, which misses that bar, though the sources themselves scatter by 0.1 to 0.3 eV. The shifts of metal–metal bonds in GaSe and InSe had the right sign and were 33% too small, but are too few for a test. No shift at a vacancy or a hydride was checked.", "series": "XPS shifts: single H atoms in oxygen vacancies in amorphous In–Ga–Zn oxide (In:Ga:Zn = 1:1:2)", "cell": {"name": "cell 1, site 132", "atoms_with_no_defect": "In18 Ga18 Zn36 O90", "side_Å": 12.81, "film's_density_g/cm³": 5.67}, "charge": "−1", "hydrogen_is": "H on metal", "metals_about_the_vacant_site_in_the_perfect_film": "Ga2Zn", "atoms_within_4_Å_of_the_defect_or_described_below,_by_their_numbers_in_this_cell,_xyz_in_Å": "the vacant site: 0.04 0.00 0.23; H 161: 0.00 0.00 0.00; Ga 18: 0.23 1.52 -0.23; Zn 64: -1.62 -0.97 0.56; O 101: -0.44 -2.39 0.09; O 95: -1.54 -0.03 2.32; O 141: 1.88 1.75 -1.11; O 74: -2.79 0.32 -0.47; O 113: 0.23 2.69 1.17; O 123: -0.82 2.42 -1.50; O 158: 1.33 -1.62 -2.15; Zn 63: 2.03 0.14 -2.22; In 14: 0.36 -0.45 3.19; O 151: 2.06 -1.11 2.20; Zn 51: -2.37 -0.21 -2.19; Ga 22: 2.98 0.59 2.05; In 3: -1.30 2.29 2.55; Zn 68: -2.59 2.36 -0.63; O 127: 3.78 0.14 0.39; O 147: 0.18 1.49 3.88; Zn 40: -0.34 -3.74 1.42; O 93: 0.89 1.37 -3.65", "about_this_form": ["A wider search in r²SCAN has since found a lower form at this site and charge.", "In r²SCAN this form's highest filled level lies over the conduction edge or within 0.3 eV of it, so in a larger cell the band may take its electrons.", "Its H is bonded as at charge +1, and metals nearby trap the two further electrons. Except in Ga-rich films with no In, such forms nearly always lie over their site's form at +1 in HSE06, even with the Fermi level at the conduction edge.", "The film doesn't go back once this defect is undone, so its changes include a lasting rearrangement."], "atoms": [{"line": "O 1s of atom 158", "is": "the most changed O within 4 Å", "neighbours_(and_how_many_O_each_metal_has)": "Zn at 1.90 Å (4 O), Zn at 1.91 Å (4 O), Zn at 1.97 Å (4 O)", "from_the_defect_Å": 3.0, "in_the_perfect_film": "Zn at 1.95 Å (4 O), Zn at 2.00 Å (4 O), Zn at 2.00 Å (4 O), Ga at 2.01 Å (5 O)", "moved_from_there_Å": 0.3, "initial-state_shift_in_r²SCAN_eV": -0.65, "of_which_the_change_from_the_perfect_film_eV": -0.57, "shift_with_the_hole_eV": {"r²SCAN": -0.81, "LAK": -0.84, "HSE06": -0.86}}, {"line": "Ga 2p of atom 18", "is": "the nearest metal to an H on metal", "neighbours": "O at 1.83, 1.88 and 1.89 Å; H at 1.55 Å; nearest metal In at 2.89 Å", "from_the_defect_Å": 1.55, "in_the_perfect_film": "O at 1.79, 1.81, 1.86 and 1.87 Å; nearest metal In at 2.81 Å", "moved_from_there_Å": 0.22, "initial-state_shift_in_r²SCAN_eV": -0.04, "of_which_the_change_from_the_perfect_film_eV": 0.25, "shift_with_the_hole_eV": {"r²SCAN": -0.27, "LAK": -0.29, "HSE06": -0.34}}, {"line": "Ga 2p of atom 22", "is": "a metal with a share of the trapped electrons", "neighbours": "O at 1.90, 1.93 and 2.06 Å; nearest metal Zn at 2.67 Å", "from_the_defect_Å": 3.5, "in_the_perfect_film": "O at 1.85, 1.88, 1.95, 1.96 and 2.01 Å; nearest metal Zn at 2.80 Å", "moved_from_there_Å": 3.21, "s_electrons_gained_in_r²SCAN": 0.23, "initial-state_shift_in_r²SCAN_eV": 0.03, "of_which_the_change_from_the_perfect_film_eV": 0.24, "shift_with_the_hole_eV": {"r²SCAN": -1.03, "LAK": -1.07, "HSE06": -1.22}}], "other_atoms_within_4_Å": {"columns": "the atom (and its neighbours), its distance from the defect in Å, its initial-state shift in r²SCAN, and the change in that from the perfect film, in eV", "rows": ["Zn 64 (4 O and 1 H, was 4 O) 1.95 -0.05 0.05", "O 101 (InZn2, was InGaZn) 2.44 -0.75 -0.45", "O 95 (In2Zn2) 2.62 0.16 0.34", "O 141 (InGaZn2) 2.80 0.17 -0.09", "O 74 (InZn3) 2.85 0.25 0.15", "O 113 (InGaZn) 2.85 -0.33 0.01", "O 123 (InGaZn) 2.96 -0.30 -0.11", "Zn 63 (4 O) 3.01 0.08 0.09", "In 14 (4 O, was 5 O) 3.01 0.17 0.12", "O 151 (InGa2) 3.03 0.10 0.18", "Zn 51 (3 O) 3.24 0.80 0.00", "In 3 (6 O) 3.52 -0.20 0.07", "Zn 68 (4 O) 3.56 -0.04 0.08", "O 127 (Ga2Zn) 3.75 -0.24 -0.02", "O 147 (In2Zn2) 3.94 -0.20 0.02", "Zn 40 (4 O) 3.95 -0.30 -0.06", "O 93 (InGa2Zn, was InGa2) 4.00 -0.19 0.17"]}, "initial-state_shifts_in_r²SCAN_of_the_cell's_89_O": {"mean_change_from_the_perfect_film_of_the_11_within_4_Å_eV": -0.03, "greatest_eV": {"here": 0.82, "at_the_same_sites_in_the_perfect_film": 0.79}, "number_over_+0.8_eV": {"here": 1, "at_the_same_sites_in_the_perfect_film": 0}}, "rough_addition_to_the_shifts_beside_the_defect_if_it_were_alone,_with_no_background_or_free_carriers,_as_a_point_charge_in_the_film's_calculated_static_permittivity_eV": -0.23, "mean_seconds_for_one_hole_on_16_vCPUs,_with_the_last_two_starting_from_r²SCAN's_orbitals": {"the start in PBEsol": 273, "r²SCAN": 467, "LAK": 520, "HSE06": 2935}, "run_times": ["r²SCAN ground state, with core levels and field gradients, in VASP, 2 runs (162 atoms): 581 to 706 s each on 16 vCPUs (AMD EPYC).", "single points with a core hole in r²SCAN, then LAK, then HSE06, in VASP, 3 runs (162 atoms): 3,624 to 5,148 s each on 16 vCPUs (AMD EPYC, Intel Xeon).", "LAK ground state, with core levels and field gradients, in VASP (162 atoms): 746 s on 16 vCPUs (Intel Xeon).", "HSE06 ground state, with core levels and field gradients, in VASP (162 atoms): 1,751 s on 16 vCPUs (AMD EPYC)."]}